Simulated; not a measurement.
{"formula": "Rb2FeSnCl6", "space_group": "Immm", "property": "refractive index and optical absorption", "method": {"name": "r²SCAN+U+rVV10 by independent particles, moved to HSE06's gap, without excitons, local fields, phonons or spin–orbit coupling", "program": "dft", "known_error": "We have no test on magnets, and in our tests on 54 other crystals with direct gaps over 1.2 eV, it missed the refractive index measured below the gap by 3% on average."}, "notes": ["In a magnet one shift for all transitions is crude, and those within an ion's own shell, which colour many such crystals, are missing.", "The onsets share the error of HSE06's gap. In our tests on 44 magnetic insulators of 3d metals, HSE06 missed the measured gap, mostly an edge of absorption, by 0.7 eV on average, and was usually too wide.", "The remaining notes are on the crystal's structure and ground state.", "In our tests on five chlorides and bromides, the gap in r²SCAN with a U was up to 1.5 eV too narrow.", "r²SCAN+U+rVV10 can choose the wrong magnetic order, or give one to a crystal that really has none.", "With a U, an order of the d orbitals can distort a crystal far more than it really does."], "caution": "Some of these results are doubtful; see the notes after them.", "structure": {"cell": {"a": 7.336, "b": 7.4, "c": 10.467}, "sites": [["Rb", "4i", 0, 0, 0.2486], ["Fe", "2b", 0, 0.5, 0.5], ["Sn", "2d", 0.5, 0, 0.5], ["Cl", "4j", 0.5, 0, 0.2373], ["Cl", "8n", 0.2645, 0.2359, 0]], "relaxed_in": "r²SCAN+U+rVV10 (U = 2.5 eV on Fe)", "starting_structure": "a calculated one from the Alexandria database"}, "values": {"refractive_index_at_long_wavelengths": 1.89, "electronic_permittivity": 3.59, "refractive_index_at_589_nm": 1.97, "refractive_index_at_589_nm_by_polarisation": {"along a": 1.98, "along b": 1.97, "along c": 1.96}, "abbe_number": 14, "onset_of_direct_absorption_at_1_per_μm_eV": 3.31, "onset_above_band_gap_eV": 0.21, "onset_of_direct_absorption_at_10_per_μm_eV": 3.71, "direct_absorption_at_589_nm_per_μm": 0, "efficiency_of_an_ideal_solar_cell_0.5_μm_thick_by_direct_absorption_percent": 2.1}, "ground_state": {"method": "r²SCAN+U+rVV10", "program": "dft", "energy_above_hull_meV_per_atom": 43, "magnetic_order": "antiferromagnetic"}, "notes_on_the_results": {"notes": ["Every transition is moved up by 0.73 eV, which makes the least direct gap 3.27 eV, as in HSE06. The band gap in HSE06 is 3.10 eV, and without phonons nothing is absorbed between the two.", "The transition across r²SCAN+U+rVV10's least direct gap is weak: its Kane energy 2|p|²/m is 0.43 eV, as a mean over polarisations (0.00 along a, 0.34 along b and 0.94 along c). The first transition at that point whose mean Kane energy is 1 eV or more lies 0.30 eV higher.", "Some polarisation reaches 1 per μm at 3.27 eV, and at 3.40 eV all of them do, a spread of 0.13 eV. By axis, it is first reached at 3.40 eV along a, 3.32 eV along b and 3.28 eV along c.", "Up to 10 eV, the mean ε₂, smoothed by 0.1 eV, has peaks of 1.9 at 3.9 eV, 3.1 at 4.7 eV and 3.0 at 5.4 eV.", "Sunlight (AM1.5G) offers 1.3 mA/cm² above the band gap of 3.10 eV, of which a film 500 nm thick on a mirror, with no reflection at its front, absorbs 0.8 by direct transitions. With only the radiative loss of a perfect absorber with that gap, a film's efficiency would be 2.1%.", "The order of its spins splits polarisations that the given structure makes alike, so the spread of the onsets is unsure, and the birefringence may owe something to that order.", "The remaining notes are on the crystal's structure and ground state.", "The crystal's structure is within 0.1 Å of space group Fm-3m.", "The crystal's relaxation began in space group Fm-3m with 10 atoms in the primitive cell, and didn't keep that symmetry."]}, "run_times": {"this_property": ["HSE06 single point with band energies (20 atoms, 15 k-points, bands at 6 k-points, spin-polarised): 62 s on 16 vCPUs (Intel Xeon).", "r²SCAN+U+rVV10 single point with independent-particle optics (20 atoms, 64 k-points, 201 bands, k·p interpolation between the k-points, spin-polarised): 95 s on 16 vCPUs (Intel Xeon).", "r²SCAN+U+rVV10 single point with independent-particle optics (20 atoms, 64 k-points, 1 k-point for the optics, 53 empty bands, spin-polarised): 45 s on 16 vCPUs (Intel Xeon).", "Together these used 54 vCPU-minutes."]}}